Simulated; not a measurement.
{"formula": "Ag5(PO4)Se", "space_group": "P4/nmm", "property": "point defect", "of": {"defect": "Sm on Ag's site", "site": ["Ag", "2c", 0.25, 0.25, 0.0308]}, "method": {"name": "r²SCAN supercell at one k-point, searched from several starting structures in PBEsol, corrected for its size, and set against HSE06's band edges, with the 4f electrons of Sm held in the core, as many as Sm³⁺ has", "program": "VASP 6.6.1, with our DFT code for the band edges and the permittivity, and pydefect 0.10.1 for the correction", "known_error": "This sort of defect wasn't checked systematically, but donors' levels deeper than 0.1 eV were 0.4 eV from measured ones on average, and anion vacancies' 0.6 eV; any level at which the 4f shell of Sm gains or loses an electron is missing, and so is any charge that needs one; formation energies were 0.5 eV off for Schottky and Frenkel pairs, nearly all in halides, and a like calculation of neutral oxygen vacancies was 0.8 eV off."}, "notes": ["Charges from +2 to 0 were calculated, in a supercell of 66 atoms whose images lie 9.7 Å apart. There, at one mean-value k-point, away from Γ, VASP relaxed eleven defect structures with PBEsol, and then, with r²SCAN, the best at each charge that the defect held. A relaxation stops, often at its first step in the second functional, once it is predicted to gain under 4 meV more in the first or 8 meV in the second, and that gain is counted. One that runs out of steps may have up to 50 meV left. The size correction (after Kumagai and Oba) uses a static permittivity of 10.4 to 15.1 by axis. Of two sites it is on the one that is lowest at a charge of +2, by 1.52 eV in PBEsol. Its other charges were started only there, and on another site its levels may differ.", "The competing phases have Sm only as trivalent, so a real phase with another valence could raise the defect's least cost.", "O₂ is taken as no richer than at 1000 K and 1 bar, and all else is at 0 K.", "Only the nearest neighbours are listed, so longer bonds may be left out.", "The remaining notes are on the crystal's structure and ground state.", "r²SCAN puts Cu's and Ag's filled d levels too high, so such a compound's gap is typically 0.8 to 1.5 eV too narrow, and can close."], "caution": "Some of these results are doubtful; see the notes after them.", "values": {"host_band_gap_eV": 1.35, "stable_charges": [2, 1, 0], "further_charges_may_be_stable": true, "transition_levels": [{"charges": "+2/+1", "above_valence_band_eV": 1.26, "below_conduction_band_eV": 0.09, "kind": "shallow donor"}, {"charges": "+1/0", "above_valence_band_eV": 1.33, "below_conduction_band_eV": 0.02, "kind": "shallow donor"}], "formation_energy_with_fermi_level_at_valence_band_top_eV": {"+2": 1.9, "+1": 3.16, "0": 4.49}, "formation_energy_with_fermi_level_in_mid_gap_eV": 3.25, "growth_for_these_energies": {"favours_the_defect": "most", "chemical_potentials_from_elements_at_0_K_eV": {"Sm": -9.32, "Ag": 0.0}, "in_equilibrium_with": ["elemental Ag", "solid Ag₂Se from the Materials Project", "solid SmPO₄ from the Materials Project"]}}, "structure": {"origin_choice": 2, "cell": {"a": 6.872, "c": 7.29}, "sites": [["Ag", "2c", 0.25, 0.25, 0.0308], ["Ag", "8j", 0.032, 0.032, 0.3053], ["P", "2a", 0.75, 0.25, 0], ["O", "8i", 0.25, 0.5656, 0.8775], ["Se", "2c", 0.25, 0.25, 0.5082]], "relaxed_in": "r²SCAN", "starting_structure": "a calculated one from the Materials Project"}, "ground_state": {"method": "r²SCAN", "program": "our DFT code", "energy_above_hull_meV_per_atom": 0, "magnetic_order": "none"}, "notes_on_the_results": {"notes": ["Aligned by the mean electrostatic potential, HSE06's valence-band top lies 0.53 eV below r²SCAN's, and its conduction-band bottom 0.22 eV above r²SCAN's, whose gap is 0.60 eV with the supercell's settings. Unless it is said below, a deep level stays put while those edges move, so its depth changes by that edge's shift.", "The level (+2/+1) is shallow: no deeper state of its electron was found by a search that began in PBEsol, and a hydrogen-like model with a calculated band mass of 0.29 free-electron masses binds it by roughly 0.09 eV. The level (+1/0) is shallow: no deeper state of its electron was found by a search that began in PBEsol, and a hydrogen-like model with a calculated band mass of 0.29 free-electron masses binds it by roughly 0.023 eV.", "At a charge of +2, it has 4 O at 2.29 Å, where Ag had 4 O at 2.44 Å and 4 Ag at 2.91 Å (of which 4 Ag are now 3.27 Å away).", "The 4f electrons of Sm are held in the core, so any band edge, level or trapping that they would bring is left out. No run was made at a negative charge, since the search stops where PBEsol shows no level of the defect's own for more electrons, so such a state isn't ruled out."]}, "run_times": {"this_property": ["Our DFT code, r²SCAN single point (22 atoms, 36 k-points): 24 s on 4 vCPUs (Intel Xeon).", "Our DFT code, HSE06 single point with band energies (22 atoms, 54 k-points, bands at 1 k-point): 3.4 min on 16 vCPUs (Intel Xeon).", "Our DFT code, r²SCAN single point with band energies (22 atoms, 54 k-points, bands at 4 k-points): 37 s on 4 vCPUs (Intel Xeon).", "Our DFT code, r²SCAN DFPT Γ-point phonons, permittivity and Born charges with their ground state (22 atoms, 5×5×5 k-mesh, 8×8×8 k-mesh for the density and further k-points of its own for the field's response): 18 s on one H100 GPU.", "pydefect, finite-size charge corrections, 7 runs: 2 s each on 4 vCPUs (Intel Xeon), summing to 14 s.", "Its runs, timed or not, include those on the perfect crystal, and any on an element, but not those behind its hull of competing phases."]}}